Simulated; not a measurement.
{"formula": "SmOF", "space_group": "Pnma", "property": "relaxed structure and formation energy", "method": {"name": "r²SCAN", "program": "our DFT code", "known_error": "On compounds of trivalent lanthanides with 4f in the core in our tests, it missed measured volumes by 1.5% and five formation enthalpies by 0.1 eV per atom on average. Its competing phases and elements may have used one too. Put on one zero, their energies agreed within 0.13 meV per atom in nine of ten, but about one magnetic run in fifty ended in another state."}, "notes": ["A learned potential took the relaxation's first steps, and DFT finished it. No distortion of lower symmetry was looked for, except any that an order of spins or orbitals brings, so the crystal may be unstable against one.", "The hull is built from a list of measured and predicted phases of these elements, in the same method. Most of those were relaxed by a learned potential and then loosely by DFT, which in a few left the potential's cell as it was.", "The formation energy is relative to rhombohedral Sm, O₂ molecules and F₂ molecules.", "Sm is calculated as trivalent, with its 4f electrons held in the core, so their moment and levels are left out. Its PAW file is pslibrary's, regenerated with an added f projector that was set by agreement with VASP.", "Holding 4f in the core leaves false steps in formation energy from one lanthanide to the next. In our tests against measurement, and relative to La₂O₃, the sesquioxides in plain r²SCAN are bound too weakly by 0.4 eV for each Pr, 0.25 for Nd and 0.1 for Sm, and too strongly by up to 0.1 for Tb to Er and 0.2 for Tm. Gd's and Lu's, with 4f in the valence, are 0.15 and 0.2 too weak on that scale. The steps are smaller in alloys. The energy above the hull mostly cancels these steps. A frozen 4f shell overstates the lanthanides' contraction. In our r²SCAN tests against measured cells, insulators' volumes were typically 2% too large with Pr or Nd and 1 to 2% too small with Dy to Tm, against 0.5% too large with Y, La or Lu. Sm's empty 4f level may really lie below the conduction band, and narrow the gap.", "The gap in r²SCAN is usually too narrow, unless a real 4f level lies inside it."], "structure": {"cell": {"a": 6.166, "b": 3.758, "c": 6.846}, "sites": [["Sm", "4c", 0.2232, 0.25, 0.0999], ["O", "4c", 0.35, 0.25, 0.419], ["F", "4c", 0.4783, 0.25, 0.8376]], "relaxed_in": "r²SCAN", "before_relaxation": {"source": "a calculated one from the Open Quantum Materials Database", "space_group": "Pnma", "cell": {"a": 6.154, "b": 3.738, "c": 6.823}, "sites": [["Sm", "4c", 0.223, 0.25, 0.1007], ["O", "4c", 0.3497, 0.25, 0.4192], ["F", "4c", 0.4778, 0.25, 0.8371]]}}, "values": {"formation_energy_eV_per_atom": -4.123, "energy_above_hull_meV_per_atom": 35, "band_gap_eV": 5.66, "gap_is_direct": false, "least_direct_gap_eV": 5.76, "density_g_per_cm3": 7.76, "volume_Å3_per_atom": 13.22, "magnetic_order_without_4f_moments": "none", "dimensions_of_bonding": 3, "is_polar": false, "nearest_neighbours_Å": {"Sm–O": 2.3, "Sm–F": 2.39}, "neighbours": {"Sm": "4 O (3 at 2.30 and 1 at 2.32 Å) and 5 F (1 at 2.39, 2 at 2.66 and 2 at 2.78 Å) [1 more F at 3.35 Å]", "O": "4 Sm (3 at 2.30 and 1 at 2.32 Å)", "F": "5 Sm (1 at 2.39, 2 at 2.66 and 2 at 2.78 Å)"}, "shortest_distances_of_other_pairs_Å": {"Sm–Sm": 3.6}, "lowest_mixture_of_other_formulas": [{"formula": "Sm5O4F7", "space_group": "C2", "share_of_atoms": 0.762, "formation_energy_eV_per_atom": -4.226, "structure_is_by_analogy": true}, {"formula": "Sm2O3", "space_group": "Ia-3", "share_of_atoms": 0.238, "formation_energy_eV_per_atom": -3.729, "structure_is_from": "the Materials Project"}], "energy_above_that_mixture_meV_per_atom": -15}, "measured": ["Measured on SmOF (phase not stated): density 7.17 g/cm³."], "notes_on_the_results": {"notes": ["Through its 4 O and 5 F, Sm shares faces with 4 Sm, edges with 8 Sm, and corners with 4 Sm.", "The crystal lies 35 meV per atom above another structure of this formula, one from the Materials Project in space group R-3m. That structure has a formation energy of −4.158 eV per atom and 14.2 Å³ per atom, and is listed with 6 atoms in its primitive cell. On its own mesh of k-points, that structure's gap is 5.2 eV in r²SCAN. The Materials Project or the COD lists a sample in that space group.", "No moments survive from a start with parallel spins.", "The band gap is indirect, from a point near k = (0, 0.38, 0) to a point near k = (0, 0.24, 0). At their nearest, the two edges' k-points lie 0.22 Å⁻¹ apart. The least direct gap lies at a point near k = (0, 0.29, 0). Here k is in the reciprocal axes of the conventional cell."]}, "run_times": {"relaxation_and_ground_state": ["Our DFT code, r²SCAN single point, 2 runs (12 atoms): 9 s (60 k-points, spin-polarised) and 10 s (224 k-points) on 4 vCPUs (AMD EPYC).", "Our DFT code, r²SCAN relaxation (12 atoms, 60 k-points, 6 steps): 12 s on 4 vCPUs (AMD EPYC).", "Our DFT code, r²SCAN single point with band energies, 3 runs (12 atoms, 60 k-points): from 10 s (bands at 21 k-points) to 14 s (bands at 89 k-points) on 4 vCPUs (AMD EPYC), summing to 34 s.", "Together these used 4.3 vCPU-minutes."]}}